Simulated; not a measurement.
{"formula": "C6H4BrNO2Pb", "space_group": "C2/c", "property": "spin–orbit splittings at the band edges", "method": {"name": "r²SCAN with spin–orbit coupling", "program": "dft", "known_error": "In our tests on 11 semiconductors with no atom heavier than tellurium, r²SCAN's split-off energies were typically 5% under the measured ones (in Carrier and Wei, arXiv:cond-mat/0403409), while its gaps are usually too narrow, and its spin splittings have had only one test against measurement (Sakano et al., arXiv:1205.3005)."}, "notes": ["The bands, and so the gap, were made self-consistent with spin–orbit coupling, with no atom moved.", "The crystal has an inversion, which with time reversal keeps every level twofold, so no band's spins are split.", "Coordinates of k are in the reciprocal axes of the conventional cell.", "The remaining notes are on the crystal's structure and ground state.", "The gap in r²SCAN+rVV10 is typically 20 to 30% too narrow, by our tests."], "structure": {"cell": {"a": 11.644, "b": 17.179, "c": 7.674, "beta": 92.7}, "sites": [["N", "8f", 0.1941, 0.159, 0.2968], ["H", "8f", 0.0195, 0.1887, 0.9316], ["H", "8f", 0.0927, 0.0839, 0.4347], ["H", "8f", 0.1839, 0.354, 0.2967], ["H", "8f", 0.2158, 0.2568, 0.8327], ["Pb", "8f", 0.1813, 0.4473, 0.816], ["C", "8f", 0.0118, 0.3466, 0.5261], ["C", "8f", 0.0478, 0.2034, 0.4815], ["C", "8f", 0.0743, 0.2804, 0.4449], ["C", "8f", 0.11, 0.1445, 0.4064], ["C", "8f", 0.1603, 0.2952, 0.3303], ["C", "8f", 0.2171, 0.2334, 0.2576], ["O", "8f", 0.0594, 0.4126, 0.534], ["O", "8f", 0.0861, 0.3318, 0.9183], ["Br", "8f", 0.1602, 0.0614, 0.8815]], "relaxed_in": "r²SCAN+rVV10", "starting_structure": "a measured one from the Crystallography Open Database"}, "values": {"r²SCAN_gap_without_the_coupling_eV": 2.93, "r²SCAN_gap_with_the_coupling_eV": 2.89, "valence_top_at": "zone-boundary point k = (0.5, 0.5, 0)", "conduction_bottom_at": "near k = (0.04, 0, 0.06)", "valence_spin_splitting_meV": 0, "valence_spin_splitting_coefficient_α_eV_Å": 0, "conduction_spin_splitting_meV": 0, "conduction_spin_splitting_coefficient_α_eV_Å": 0}, "ground_state": {"method": "r²SCAN+rVV10", "program": "dft", "energy_above_hull_meV_per_atom": 196, "magnetic_order": "none"}, "notes_on_the_results": {"notes": ["Without the coupling, neither edge is a threefold level that lies clear of the other bands, so no split-off energy is given."]}, "run_times": {"this_property": ["r²SCAN single point, 2 runs (60 atoms): 12 s (12 k-points) and 39 s (64 k-points) on 16 vCPUs.", "r²SCAN single point with band energies, 4 runs (60 atoms, 12 k-points): from 12 s (bands at 10 k-points) to 27 s (bands at 52 k-points) on 16 vCPUs, summing to 74 s.", "r²SCAN+SOC single point with band energies (60 atoms, 12 k-points, with a search for the band edges over many further k-points): 31 s on 16 vCPUs (AMD EPYC).", "Together these used 42 vCPU-minutes."]}}